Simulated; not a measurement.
{"formula": "Ge", "space_group": "P4_2/mnm", "property": "relaxed structure and formation energy", "method": {"name": "r²SCAN", "program": "dft", "known_error": "On elements in our tests, it missed measured volumes by 1.5% on average. Its competing phases and elements may have used any of our builds. Put on one zero, their energies agreed within 0.13 meV per atom in nine of ten, but about one magnetic run in fifty ended in another state."}, "notes": ["A learned potential took the relaxation's first steps, and DFT finished it. No distortion of lower symmetry was looked for, except any that an order of spins or orbitals brings, so the crystal may be unstable against one.", "The hull is built from a list of measured and predicted phases of these elements, in the same method. Most of those were relaxed by a learned potential and then loosely by DFT, which in a few left the potential's cell as it was.", "A label such as Ge1 counts that element's sites, in the structure's order.", "The formation energy is relative to diamond Ge.", "The gap in r²SCAN is typically 20 to 30% too narrow, by our tests."], "structure": {"cell": {"a": 5.581, "c": 10.009}, "sites": [["Ge", "4d", 0, 0.5, 0.25], ["Ge", "8j", 0.1562, 0.1562, 0.1237]], "relaxed_in": "r²SCAN", "before_relaxation": {"source": "a calculated one from the Open Quantum Materials Database", "space_group": "P4_2/mnm", "cell": {"a": 5.642, "c": 10.14}, "sites": [["Ge", "4d", 0, 0.5, 0.25], ["Ge", "8j", 0.1562, 0.1562, 0.1235]]}}, "values": {"formation_energy_eV_per_atom": 0.112, "energy_above_hull_meV_per_atom": 112, "cohesive_energy_eV_per_atom": 3.77, "band_gap_eV": 1.22, "gap_is_direct": true, "least_direct_gap_eV": 1.22, "density_g_per_cm3": 4.64, "volume_Å3_per_atom": 25.97, "magnetic_order": "none", "dimensions_of_bonding": 3, "is_polar": false, "nearest_neighbours_Å": {"Ge–Ge": 2.46}, "neighbours": {"Ge1": "4 Ge at 2.46 Å [tetrahedron, angles 105 to 118°]", "Ge2": "4 Ge (2 at 2.46, 1 at 2.47 and 1 at 2.48 Å)"}}, "measured": ["Measured on Ge (Fd-3m): cohesive energy 372 kJ/mol (0 K).", "Measured on Ge (Fd-3m): cohesive energy 3.87 eV per atom (bulk 3D crystal).", "Measured on Ge (Fd-3m): cohesive energy 3.9 eV per atom (sublimation energy).", "Measured on Ge (diamond cubic, Fd-3m): density 5.323 g/cm³ (293 K).", "Measured on Ge (fcc, Fd-3m): density 5.32 g/cm³ (293 K).", "Measured on Ge (diamond, Fd-3m): density 5.32 g/cm³ (298 K).", "Measured on Ge (Fd-3m): volume 22.63 Å³/atom (diffraction).", "Measured on Ge (Fd-3m): volume 22.64 Å³/atom (298 K, diffraction)."], "notes_on_the_results": {"notes": ["Another structure of this formula, a measured one (COD 9011999) in space group Fd-3m, lies 111 meV per atom below the crystal. That structure has a formation energy of 0.001 eV per atom and 22.8 Å³ per atom, and is listed with 2 atoms in its primitive cell. On its own mesh of k-points, that structure's gap is 0.4 eV in r²SCAN (a full calculation, which looks between those k-points, may find it up to 1 eV narrower, or closed).", "No moments survive from a start with parallel spins.", "The band gap is direct, at A."]}, "run_times": {"relaxation_and_ground_state": ["The learned potential PET-MAD, first guess at the structure, which DFT may not use (12 atoms): 8 s on 4 vCPUs (AMD EPYC).", "r²SCAN single point, 2 runs (12 atoms): 15 s (36 k-points, spin-polarised) and 19 s (128 k-points) on 4 vCPUs (Intel Xeon).", "r²SCAN relaxation (12 atoms, 36 k-points, 6 steps): 17 s on 4 vCPUs (Intel Xeon).", "r²SCAN single point with band energies, 4 runs (12 atoms, 36 k-points): from 16 s (bands at 10 k-points) to 25 s (bands at 41 k-points) on 4 vCPUs (Intel Xeon), summing to 82 s.", "Together these used 9.4 vCPU-minutes."]}}